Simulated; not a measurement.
{"formula": "YSc2Mg5", "space_group": "I4/mmm", "property": "optical response and colour of a metal", "method": {"name": "r²SCAN", "program": "dft", "known_error": "In our tests on 21 metals, its reflectance near 633 nm missed the measured one by 4 percentage points in the median, but by 19 to 28 in copper, TiN and AuAl₂, and in an earlier test by 38 in VN."}, "notes": ["The spectrum is that of independent particles, without local fields or spin–orbit coupling. The free electrons' damping isn't calculated, but taken as 0.1 eV. The transitions between bands are smeared by 0.1 eV, and their lifetimes, which would smooth peaks and dips, are left out.", "A reflectance is a flat surface's at normal incidence, and the colour is that of its mirror reflection in daylight. They and ε are means over polarisations. The film is free-standing and has that mean ε, and the sunlight is AM1.5G. The sphere is far smaller than the wavelength, and a value for a range is a mean over photon energy. The dip is the lowest clear local minimum from 390 to 750 nm, and its place is only rough.", "These are the figures of the magnetic order that is given, and can change much with that order. The plasma energy and colour can be far off if the moments are false.", "The lowest plasmon is taken as the first energy at which ε₁ rises through zero with an ε₂ under 2, or under 5 if that zero is sharp. The strongest peak of energy loss can lie far higher. Over 8 eV ε₁ often grazes zero, so the plasmon can be many eV wide, and another zero could have counted. Its energy hasn't been tested against measurement."], "caution": "The crystal's structure or ground state is in some doubt; see the notes after the results.", "structure": {"cell": {"a": 5.138, "c": 14.533}, "sites": [["Y", "2a", 0, 0, 0], ["Sc", "4e", 0, 0, 0.2555], ["Mg", "2b", 0, 0, 0.5], ["Mg", "8g", 0, 0.5, 0.1294]], "relaxed_in": "r²SCAN", "starting_structure": "a calculated one from the Alexandria database"}, "values": {"unscreened_plasma_energy_of_free_electrons_eV": 3.3, "least_unscreened_plasma_energy_over_polarisations_eV": 3.06, "polarisation_of_plasmon_and_onset": "along c", "lowest_plasmon_eV": 11.82, "interband_onset_eV": null, "reflectance_percent": {"450 nm": 57, "550 nm": 58, "633 nm": 55, "650 nm": 56}, "permittivity_at_633_nm": {"ε1": -3.0, "ε2": 18}, "dip_in_reflectance": {"wavelength_nm": 720, "reflectance_percent": 55}, "interband_ε2": {"0.5 eV": 61, "0.75 eV": 49, "1 eV": 32, "1.25 eV": 24, "1.5 eV": 19, "2 eV": 18, "3 eV": 8.0, "5 eV": 6.9}, "plasmonic_quality_−ε1/ε2_at_633_nm": 0.17, "colour_CIELAB": {"L*": 81, "a*": -3, "b*": 0, "C*": 3}, "sunlight_absorbed_by_an_opaque_piece_percent": 40, "daylight_through_a_10_nm_film_percent": 25, "width_of_hyperbolic_range_eV": 0.0, "absorption_of_a_small_sphere_in_water_um2_per_um3": {"400 to 700 nm": 21, "700 to 1350 nm": 6.4}, "mean_interband_ε2_from_800_to_2500_nm": 36}, "ground_state": {"method": "r²SCAN", "program": "dft", "energy_above_hull_meV_per_atom": 6, "magnetic_order": "ferromagnetic"}, "notes_on_the_results": {"notes": ["The free electrons' plasma energy is 3.30 eV (3.1 across c and 3.7 along c). The plasmon is given for light polarised along c, where the crystal conducts best. With the transitions between bands, the lowest plasmon lies at 11.82 eV, where that polarisation's ε₁ rises through zero and ε₂, with the free electrons' part, is 0.14.", "Up to 8 eV, the mean ε₂ of the transitions between bands has a local peak of 8.5 at 4.6 eV. For light polarised along c, the ε₂ of the transitions between bands is already over 1 at 0.3 eV, the lowest energy that is looked at, so no onset is given. A clear window, in which it stays under 1 just above the plasmon, is looked for only where the plasmon lies under 5 eV.", "Between 0.5 and 5 eV, a small sphere of it in water absorbs with its most prominent peak at 3.71 eV, where its cross-section for each volume is 76 μm² per μm³ and ε is −3.0 + 4.6i for the polarisation that absorbs most. The sphere's plasmon needs ε₁ near −3.5 and a small ε₂.", "The remaining notes are on the crystal's structure and ground state.", "DFT often gives a metal weak moments that the real one lacks, so this one's may not be real."]}, "run_times": {"this_property": ["r²SCAN single point with independent-particle optics (8 atoms, 512 k-points, 69 empty bands, spin-polarised): 16 min on 4 vCPUs (AMD EPYC)."]}}